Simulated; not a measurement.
{"formula": "K2LiInAs2", "space_group": "Cmce", "property": "point defect", "of": {"defect": "Ba on K's site", "site": ["K", "8f", 0, 0.1741, 0.7263]}, "method": {"name": "DD-RSH-CAM supercell at one k-point, with the atoms held where r²SCAN+rVV10 left them after a search in PBEsol, and corrected for its size", "program": "VASP 6.6.1, with our DFT code for the band gap and the permittivities, and pydefect 0.10.1 for the correction", "known_error": "Seventeen donors' levels were 0.19 eV from measured ones on average, but the six deeper than 0.1 eV were 0.4 off and the worst 1.7."}, "notes": ["Charges from +1 to −1 were calculated, in a supercell of 48 atoms whose images lie 11.9 Å apart. There, at one mean-value k-point, away from Γ, VASP relaxed eleven defect structures with PBEsol, and then, with r²SCAN+rVV10, the best at each charge that the defect held. A relaxation stops, often at its first step in the second functional, once it is predicted to gain under 4 meV more in the first or 8 meV in the second, and that gain is counted. One that runs out of steps may have up to 50 meV left. The size correction (after Kumagai and Oba) uses a static permittivity of 9.0 to 14.0 by axis. Of two sites it is on the one that is lowest at a charge of +1, by 0.09 eV in PBEsol. Its other charges were started only there, and on another site its levels may differ.", "Only the nearest neighbours are listed, so longer bonds may be left out.", "A shallow level's depth isn't the hybrid's own, since the model takes its mass and permittivity from the study in r²SCAN.", "The remaining notes are on the crystal's structure and ground state.", "The gap in r²SCAN+rVV10 is typically 20 to 30% too narrow, by our tests."], "caution": "Some of these results are doubtful; see the notes after them.", "structure": {"cell": {"a": 12.818, "b": 15.461, "c": 6.367}, "sites": [["K", "8e", 0.25, 0.1766, 0.25], ["K", "8f", 0, 0.1741, 0.7263], ["Li", "8d", 0.3805, 0, 0], ["In", "8d", 0.1319, 0, 0], ["As", "8e", 0.25, 0.3987, 0.25], ["As", "8f", 0, 0.0984, 0.2312]], "relaxed_in": "r²SCAN+rVV10", "starting_structure": "a measured one from the Crystallography Open Database"}, "values": {"host_band_gap_eV": 1.72, "stable_charges": [1, 0], "transition_levels": [{"charges": "+1/0", "above_valence_band_eV": 1.71, "below_conduction_band_eV": 0.02, "kind": "shallow donor"}]}, "ground_state": {"method": "r²SCAN+rVV10", "program": "our DFT code", "energy_above_hull_meV_per_atom": 0, "magnetic_order": "none"}, "notes_on_the_results": {"notes": ["VASP then ran DD-RSH-CAM on two of the defect's structures and on the perfect cell, with the atoms held. Those are the states that were stable in r²SCAN or might become so, and the hybrid hasn't tested any other charge. The valence-band top is the perfect cell's highest level, moved by r²SCAN's step from its k-point to the true top, and the gap of 1.7 eV is DD-RSH-CAM's by our DFT code. DD-RSH-CAM's share of exact exchange falls from 100% at short range to 14% at long range, which is the inverse of the crystal's electronic permittivity, and is half way between at 0.4 Å.", "As the Fermi level rises through the gap, the defect's charge goes from +1 to 0. (+1/0) is shallow: no deeper state of its electron was found, and a hydrogen-like model with a calculated band mass of 0.17 free-electron masses binds it by roughly 0.018 eV. No negative state was found to be stable in the gap.", "Counting from the valence-band top, the study from r²SCAN+rVV10's energies, in HSE06's gap of 1.4 eV, has (+1/0) shallow, about 0.018 eV from the conduction-band bottom by a hydrogen-like model.", "At a charge of +1, it has 5 As at 3.30 to 3.47 Å, 2 Li at 3.45 Å, 2 In at 3.63 Å and 4 K at 4.04 Å, where K had 5 As at 3.36 to 3.52 Å, 2 Li at 3.42 Å, 2 In at 3.62 Å and 4 K at 3.95 Å.", "In DD-RSH-CAM some of the charge is in a band at a charge of 0, so that state is left out.", "At a charge of −1 the extra electrons spread widely from each of the search's usual starting structures that settled in PBEsol, whose conduction band lies too low. So four distorted starting structures were relaxed again at a k-point where that band lies 0.18 eV higher. None gave a settled structure with those electrons localised in the gap. A DX centre isn't ruled out.", "These further numbers aren't settled. A state at a charge of 0 isn't counted, since some of the charge is in a band. If it is counted, then by DD-RSH-CAM's own states, at +1 and 0, (+1/0) lies 0.42 eV inside the conduction band. The energy of so spread an electron depends on the cell. At its one k-point, the perfect crystal's lowest empty level lies 0.86 eV above the conduction-band bottom, and the electron gains up to 0.25 eV by exchange with itself."]}, "run_times": {"this_property": ["Our DFT code, r²SCAN DFPT permittivity and Born charges with their ground state (24 atoms, 45 k-points, further k-points of its own for the field's response): 64 s on 16 vCPUs (AMD EPYC).", "Our DFT code, RPA@r²SCAN dielectric matrix at one q-point with its ground state (24 atoms, 2 k-points, 2,632 empty bands, 100 eV screening cutoff): 3.3 min on 16 vCPUs (Intel Xeon).", "Our DFT code, DD-RSH-CAM single point (24 atoms, 45 k-points): 5.2 min on 32 vCPUs (AMD EPYC).", "Our DFT code, DD-RSH-CAM's screened stand-in single point with band energies (24 atoms, 45 k-points, bands at 1 k-point): 3.6 min on 32 vCPUs (AMD EPYC).", "Our DFT code, r²SCAN single point (24 atoms, 16 k-points): 22 s on 4 vCPUs (AMD EPYC).", "Our DFT code, r²SCAN single point (24 atoms, 72 k-points): 12 s on 16 vCPUs (AMD EPYC).", "Our DFT code, r²SCAN single point with band energies (24 atoms, 16 k-points, bands at 31 k-points): 12 s on 16 vCPUs (AMD EPYC).", "Our DFT code, r²SCAN single point with band energies, 3 runs (24 atoms, 16 k-points): from 27 s (bands at 9 k-points) to 31 s (bands at 5 k-points) on 4 vCPUs (AMD EPYC), summing to 86 s.", "Our DFT code, HSE06 single point with band energies (24 atoms, 45 k-points, bands at 1 k-point): 5.1 min on 32 vCPUs (AMD EPYC).", "Our DFT code, r²SCAN single point with band energies (24 atoms, 45 k-points, bands at 4 k-points): 12 s on 16 vCPUs (AMD EPYC).", "Our DFT code, r²SCAN DFPT Γ-point phonons, permittivity and Born charges with their ground state (24 atoms, 45 k-points, further k-points of its own for the field's response): 2.9 min on 16 vCPUs (AMD EPYC).", "pydefect, finite-size charge corrections, 11 runs: 2 to 3 s each on 4 vCPUs, summing to 23 s.", "Its runs, timed or not, include those on the perfect crystal, and the semilocal search for the defect's structures."]}}